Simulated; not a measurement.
{"formula": "Bi2Ti2O7", "space_group": "C2/m", "property": "refractive index and optical absorption", "method": {"name": "r²SCAN by independent particles, moved to HSE06's gap, without excitons, local fields, phonons or spin–orbit coupling", "program": "dft", "known_error": "In our tests on 54 crystals with direct gaps over 1.2 eV, it missed the refractive index measured below the gap by 3% on average, while Abbe numbers were about a quarter too high, and absorption near the edge was often only half the measured."}, "notes": ["If p, d or f levels of Bi form a band edge, spin–orbit coupling mixes them, which can brighten a weak or forbidden transition, though not one that parity forbids, and can shrink the spread between polarisations.", "The onsets share the error of HSE06's gap. In our tests on 25 oxides of early transition metals to which it gave 2 to 4 eV, HSE06 missed the measured gap, mostly an edge of absorption, by 0.4 eV on average, and was usually too wide.", "Coordinates of k are in the reciprocal axes of the conventional cell.", "The remaining notes are on the crystal's structure and ground state.", "With spin–orbit coupling a gap in r²SCAN is usually too narrow, so it needn't be nearer the real one than the gap without."], "caution": "Some of these results are doubtful; see the notes after them.", "structure": {"cell": {"a": 7.599, "b": 8.202, "c": 5.18, "beta": 96.19}, "sites": [["Bi", "4g", 0, 0.2845, 0], ["Ti", "4i", 0.2391, 0, 0.4595], ["O", "2c", 0, 0, 0.5], ["O", "4i", 0.3922, 0, 0.7719], ["O", "8j", 0.2254, 0.3278, 0.7408]], "relaxed_in": "r²SCAN", "starting_structure": "a calculated one from the Alexandria database"}, "values": {"refractive_index_at_long_wavelengths": 2.22, "electronic_permittivity": 4.94, "refractive_index_at_589_nm": 2.3, "refractive_index_at_589_nm_by_polarisation": {"at 33° from a": 2.28, "along b": 2.28, "at 27° from c": 2.34}, "birefringence_at_long_wavelengths": 0.041, "birefringence_at_589_nm": 0.052, "abbe_number": 21, "onset_of_direct_absorption_at_1_per_μm_eV": 4.21, "onset_above_band_gap_eV": 0.35, "onset_of_direct_absorption_at_10_per_μm_eV": 4.34, "direct_absorption_at_589_nm_per_μm": 0, "efficiency_of_an_ideal_solar_cell_0.5_μm_thick_by_direct_absorption_percent": 0.0}, "ground_state": {"method": "r²SCAN", "program": "dft", "energy_above_hull_meV_per_atom": 47, "magnetic_order": "none"}, "notes_on_the_results": {"notes": ["Every transition is moved up by 0.66 eV, which makes the least direct gap 3.86 eV, as in HSE06. That is also its band gap.", "The transition across r²SCAN's least direct gap, at the zone-boundary point k = (0, 0, 0.5), is forbidden or nearly so: its Kane energy 2|p|²/m is under 0.01 eV. The first transition at that point whose mean Kane energy is 1 eV or more lies 0.70 eV higher.", "Direct absorption that is under 1 per μm, but can still matter in a thick piece, begins at the least direct gap of 3.86 eV.", "Some polarisation reaches 1 per μm at 4.16 eV, and at 4.35 eV all of them do, a spread of 0.19 eV.", "Up to 11 eV, the mean ε₂, smoothed, has peaks of 8.2 at 7.2 eV and 8.2 at 8.1 eV.", "Spin–orbit coupling, which is left out, narrows the least direct gap by 0.42 eV, and may move the onsets by as much.", "The remaining notes are on the crystal's structure and ground state.", "Another structure of this formula, one from the Materials Project in space group Pna2_1, lies 29 meV per atom below the crystal.", "Without spin–orbit coupling, a wide gap in r²SCAN of an oxide of Bi is typically within about 10% of the measured edge of absorption."]}, "run_times": {"this_property": ["HSE06 single point with band energies (11 atoms, 36 k-points, bands at 4 k-points): 26 s on 16 vCPUs (AMD EPYC).", "r²SCAN single point with independent-particle optics, 2 runs (11 atoms, 120 k-points): 25 s (1 k-point for the optics, 29 empty bands) and 6.1 min (45 empty bands) on 4 vCPUs.", "Together these used 33 vCPU-minutes."]}}